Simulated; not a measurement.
{"material": "amorphous SiO₂/largely crystalline HfO₂ with an oxide layer of 50% Ca and 50% Y", "family": "dipole layers between amorphous silica and largely crystalline hafnia", "design": {"dopant": "Ca", "codopant": "Y", "share": 50}, "added_cations_1e14_per_cm2": {"Ca": 3.63, "Y": 3.63}, "method": "Learned potentials made this structure. NEP89 quenched the two films, and PET-MAD relaxed them, and then, with every mass set to 25 u, melted the middle of the stack at 5000 K, held it at 3200 K for 4.5 ps, cooled it to 1400 K in 9 ps and then to 100 K, and relaxed it. r²SCAN at 500 eV (PAW, Γ point, dipole correction) then relaxed it for up to 12 steps, towards 0.12 eV/Å. Atoms tagged 0 stayed where the potentials put them, and those tagged 2 moved as one body. The undoped stacks' and crystalline oxides' values were calculated beforehand in the DFT code, with the same PAW files. A threshold shift is the vacuum step of a blank, which is the same stack with a layer of HfO₂, less this stack's.", "check_against_measurements": "This method missed its check: for six elements, differences between mean shifts were 0.32 V off, where 0.25 was allowed and predicting no change gives 0.44. That supports a large change's direction, and not its size. The other quantities are unchecked. No measured shift was compared for Ca. Measured with Y alone, in other stacks: −0.14 V for 0.1 nm of its oxide, and −0.22 V for 0.7 nm (Zheng et al., IEEE Transactions on Electron Devices, 2022).", "limits": "There is no silicon channel, gate metal or fixed charge, and the layer was put at the interface by hand. The potentials have no explicit long-range electrostatics. PET-MAD's energies favour large dipoles more than r²SCAN's do, so it probably exaggerates differences between layers. The slab's free faces can set its gap. The melt's height is fixed by an assumed volume for each oxide, which the added thickness mostly repeats.", "note": "This is one small glass. Its step scatters from glass to glass by 0.6 to 1.2 V, depending on the layer, so only the mean of many is a prediction. A state's shares are as the DFT code divides it among the atoms, and another division would give other shares.", "zero_of_the_shifts": "The blank only adds HfO₂ to HfO₂, which should shift nothing, yet its vacuum step lies 0.26 ± 0.05 V from that of the stack with no layer, for an unknown cause. So the zero of these shifts is unsure by about that much, and those from the blank were mostly more negative than the measured ones.", "threshold_shift_of_all_cells_V": {"mean": -0.735, "standard_error": 0.08, "cells": 128, "mean_from_the_stack_with_no_layer": -0.47}, "r2SCAN": {"vacuum_step_hafnia_less_silica_eV": -0.94, "slab_gap_eV": 4.467, "highest_filled_state_shares": {"Si": 0.02, "O": 0.94, "Hf": 0.01, "Y": 0.02, "Ca": 0.01}, "lowest_empty_state_shares": {"Si": 0.0, "O": 0.4, "Hf": 0.59, "Y": 0.0, "Ca": 0.0}, "threshold_shift_V": 0.088, "largest_force_left_eV_per_angstrom": 0.062, "dopants": {"Ca": {"effective_coordination_number": 5.18, "oxygen_bond_angstrom": 2.332, "share_of_its_oxygens_on_Si": 0.4, "share_of_its_oxygens_on_Hf": 0.6}, "Y": {"effective_coordination_number": 5.62, "oxygen_bond_angstrom": 2.307, "share_of_its_oxygens_on_Si": 0.25, "share_of_its_oxygens_on_Hf": 0.8}}, "Si_O_Si_bridges": 43, "oxygens_on_one_Si": 10, "O_O_bonds": 0}, "structure_from_the_learned_potentials": {"cell_angstrom": [10.5, 10.5, 29.0], "elements": "Si O Si O O O O O O Si O O O O Si Si O Si O Si O O O O Si O Si Si O O Si O O Si Si Si O O O Si O Si O O O Si Si Si Si O O O O O O O O O O O Si Si O O Si O O Si O O O O O O O Hf Hf O O Hf O O O Hf O O Hf O Hf O O Hf O Hf O O Hf Hf O O Hf O O Hf O O O O Hf Hf Hf O O O O O Hf O Hf O O O O O O O O Hf Hf O O O Hf Hf Hf O O O O O O Hf Hf O Y O O Ca O Ca O O Ca Ca O O Y O Y O Y O", "tags": "000101000011010100011110011110011111011001010010000110010001110111100011112121111121212121212111112212112121222211122122222112111221221212221222111111111111111111", "positions_angstrom": [[9.522, 5.212, 6.457], [1.116, 10.161, 7.667], [8.882, 2.516, 6.45], [4.24, 10.462, 11.613], [2.77, 6.05, 5.624], [0.618, 3.591, 12.221], [8.828, 3.955, 5.673], [6.67, 3.954, 9.023], [2.35, 8.626, 5.742], [1.227, 9.735, 6.078], [6.394, 3.906, 17.538], [9.378, 5.521, 12.434], [7.623, 1.512, 6.183], [4.422, 8.281, 10.111], [9.323, 7.994, 6.396], [3.428, 4.446, 9.198], [2.025, 3.406, 5.362], [4.542, 7.228, 8.907], [2.175, 1.933, 7.412], [2.746, 0.513, 11.282], [8.429, 0.97, 10.729], [0.141, 1.191, 9.258], [1.681, 10.174, 12.165], [5.944, 7.46, 8.089], [6.15, 8.318, 6.709], [2.684, 2.064, 11.72], [9.362, 5.889, 10.855], [9.672, 7.804, 9.502], [2.7, 0.487, 9.675], [8.635, 5.38, 7.824], [1.447, 2.0, 5.955], [8.236, 7.009, 16.394], [6.298, 2.368, 10.979], [7.101, 8.216, 16.395], [9.724, 3.987, 12.956], [2.155, 3.651, 11.769], [1.71, 0.561, 5.234], [4.282, 3.096, 9.513], [6.805, 1.209, 13.137], [3.375, 7.465, 6.192], [9.518, 6.581, 5.614], [7.611, 1.797, 11.873], [7.717, 8.217, 6.289], [4.358, 5.732, 9.501], [3.365, 7.484, 7.818], [2.111, 4.739, 6.338], [2.308, 9.181, 13.338], [8.258, 4.146, 8.8], [6.875, 0.624, 7.349], [3.033, 4.495, 7.634], [9.944, 7.774, 7.902], [8.543, 2.987, 12.459], [5.978, 8.587, 12.325], [5.924, 9.937, 6.801], [8.842, 2.826, 8.048], [9.712, 9.343, 9.95], [4.935, 7.755, 5.737], [0.576, 4.932, 6.836], [10.242, 9.147, 5.708], [0.181, 6.736, 10.291], [9.23, 0.312, 9.457], [5.82, 2.671, 9.446], [5.98, 1.523, 8.341], [8.359, 7.025, 10.187], [4.592, 8.783, 11.648], [9.051, 4.438, 10.166], [5.578, 7.99, 15.828], [1.67, 0.915, 8.565], [10.326, 1.927, 6.078], [8.086, 10.448, 8.194], [2.208, 4.287, 10.259], [3.324, 8.174, 12.533], [3.426, 6.744, 18.074], [5.069, 0.328, 16.339], [1.493, 4.726, 23.761], [3.169, 1.034, 15.763], [8.498, 6.172, 22.231], [1.701, 6.5, 16.16], [10.188, 9.23, 17.888], [10.231, 7.861, 19.624], [8.453, 1.912, 16.017], [4.949, 1.166, 20.034], [6.741, 2.336, 21.755], [1.451, 10.452, 18.341], [1.486, 2.283, 23.698], [6.486, 6.502, 18.17], [3.242, 3.579, 23.337], [10.324, 1.259, 17.891], [6.743, 3.586, 23.342], [1.635, 1.197, 20.049], [4.996, 9.977, 23.758], [3.185, 2.536, 19.636], [10.24, 7.578, 21.74], [3.31, 7.901, 19.712], [1.466, 9.004, 19.774], [1.835, 10.027, 16.394], [8.574, 0.071, 18.358], [5.063, 10.439, 18.397], [6.746, 10.306, 21.944], [8.499, 9.984, 23.755], [6.764, 2.645, 19.634], [3.246, 5.05, 21.946], [1.815, 3.906, 19.406], [6.798, 7.794, 19.67], [10.243, 10.305, 21.934], [3.384, 9.278, 18.136], [3.241, 2.329, 21.75], [1.62, 2.308, 15.483], [4.996, 0.92, 22.235], [10.246, 8.832, 23.324], [1.494, 0.917, 22.223], [10.235, 2.332, 21.744], [6.771, 1.224, 18.126], [3.218, 1.343, 17.927], [10.352, 6.654, 18.015], [8.494, 2.29, 23.707], [4.996, 6.168, 22.234], [8.262, 3.836, 19.538], [3.247, 8.831, 23.328], [6.756, 7.584, 21.749], [3.25, 7.577, 21.745], [3.248, 10.302, 21.937], [4.99, 4.729, 23.766], [1.553, 6.491, 19.981], [5.139, 8.981, 19.861], [1.496, 7.536, 23.693], [4.929, 3.712, 19.724], [1.629, 5.473, 18.063], [10.236, 2.676, 16.136], [8.506, 7.54, 23.706], [6.745, 5.056, 21.952], [6.87, 9.097, 17.877], [8.494, 0.924, 22.229], [1.495, 6.163, 22.227], [4.927, 5.191, 18.351], [4.989, 2.286, 23.711], [8.52, 6.528, 20.027], [5.001, 7.536, 23.704], [8.495, 4.734, 23.762], [10.245, 5.05, 21.941], [4.927, 6.42, 20.143], [6.751, 8.834, 23.334], [10.241, 3.58, 23.333], [1.497, 9.977, 23.748], [6.369, 2.205, 16.124], [3.363, 10.078, 14.288], [3.189, 4.241, 12.827], [6.238, 9.718, 14.124], [10.416, 4.146, 17.441], [4.743, 2.363, 12.762], [1.291, 8.429, 14.302], [3.362, 4.406, 17.289], [2.738, 4.301, 15.056], [10.29, 2.844, 19.605], [8.516, 9.066, 19.77], [7.972, 9.325, 15.567], [8.414, 5.361, 17.988], [8.423, 1.187, 20.026], [3.27, 8.156, 16.153], [4.4, 2.525, 14.962], [10.315, 7.92, 16.008], [9.937, 3.937, 14.543]]}, "structure_after_r2SCAN": {"cell_angstrom": [10.5, 10.5, 29.0], "elements": "Si O Si O O O O O O Si O O O O Si Si O Si O Si O O O O Si O Si Si O O Si O O Si Si Si O O O Si O Si O O O Si Si Si Si O O O O O O O O O O O Si Si O O Si O O Si O O O O O O O Hf Hf O O Hf O O O Hf O O Hf O Hf O O Hf O Hf O O Hf Hf O O Hf O O Hf O O O O Hf Hf Hf O O O O O Hf O Hf O O O O O O O O Hf Hf O O O Hf Hf Hf O O O O O O Hf Hf O Y O O Ca O Ca O O Ca Ca O O Y O Y O Y O", "tags": "000101000011010100011110011110011111011001010010000110010001110111100011112121111121212121212111112212112121222211122122222112111221221212221222111111111111111111", "positions_angstrom": [[9.522, 5.212, 6.457], [1.116, 10.161, 7.667], [8.882, 2.516, 6.45], [4.319, 10.46, 11.564], [2.77, 6.05, 5.624], [0.645, 3.52, 12.168], [8.828, 3.955, 5.673], [6.67, 3.954, 9.023], [2.35, 8.626, 5.742], [1.227, 9.735, 6.078], [6.654, 3.773, 17.357], [9.455, 5.496, 12.425], [7.623, 1.512, 6.183], [4.47, 8.335, 10.049], [9.323, 7.994, 6.396], [3.432, 4.443, 9.196], [2.025, 3.406, 5.362], [4.542, 7.228, 8.907], [2.175, 1.933, 7.412], [2.806, 0.459, 11.236], [8.467, 0.958, 10.73], [0.151, 1.19, 9.257], [1.777, 10.082, 12.116], [5.944, 7.46, 8.089], [6.15, 8.318, 6.709], [2.696, 2.004, 11.673], [9.403, 5.872, 10.849], [9.69, 7.794, 9.506], [2.728, 0.448, 9.631], [8.635, 5.38, 7.824], [1.447, 2.0, 5.955], [8.51, 6.883, 16.246], [6.347, 2.344, 10.963], [7.374, 8.081, 16.258], [9.792, 3.957, 12.942], [2.181, 3.589, 11.728], [1.71, 0.561, 5.234], [4.3, 3.103, 9.527], [6.875, 1.202, 13.144], [3.375, 7.465, 6.192], [9.518, 6.581, 5.614], [7.662, 1.792, 11.869], [7.717, 8.217, 6.289], [4.341, 5.742, 9.517], [3.365, 7.484, 7.818], [2.111, 4.739, 6.338], [2.437, 9.074, 13.256], [8.258, 4.146, 8.8], [6.875, 0.624, 7.349], [3.033, 4.495, 7.634], [9.944, 7.774, 7.902], [8.574, 2.994, 12.455], [6.105, 8.587, 12.222], [5.924, 9.937, 6.801], [8.842, 2.826, 8.048], [9.732, 9.335, 9.944], [4.935, 7.755, 5.737], [0.576, 4.932, 6.836], [10.242, 9.147, 5.708], [0.212, 6.716, 10.26], [9.243, 0.299, 9.449], [5.833, 2.668, 9.448], [5.98, 1.523, 8.341], [8.39, 7.017, 10.211], [4.703, 8.787, 11.585], [9.06, 4.431, 10.16], [5.851, 7.857, 15.685], [1.67, 0.915, 8.565], [10.326, 1.927, 6.078], [8.086, 10.448, 8.194], [2.198, 4.247, 10.228], [3.459, 8.101, 12.431], [3.713, 6.606, 17.941], [5.304, 0.182, 16.178], [1.779, 4.592, 23.622], [3.382, 0.895, 15.661], [8.784, 6.037, 22.092], [1.995, 6.364, 16.036], [10.439, 9.107, 17.799], [10.484, 7.728, 19.496], [8.698, 1.746, 15.885], [5.219, 1.021, 19.888], [7.027, 2.202, 21.616], [1.707, 10.305, 18.235], [1.772, 2.149, 23.56], [6.768, 6.358, 18.025], [3.528, 3.445, 23.198], [10.579, 1.127, 17.755], [7.029, 3.452, 23.203], [1.913, 1.063, 19.916], [5.282, 9.843, 23.619], [3.464, 2.4, 19.5], [10.526, 7.444, 21.601], [3.594, 7.763, 19.579], [1.738, 8.854, 19.647], [2.063, 9.851, 16.289], [8.824, -0.062, 18.223], [5.331, 10.296, 18.254], [7.032, 10.172, 21.806], [8.785, 9.849, 23.617], [7.038, 2.494, 19.49], [3.532, 4.916, 21.807], [2.093, 3.768, 19.292], [7.072, 7.643, 19.534], [10.528, 10.171, 21.795], [3.648, 9.145, 18.016], [3.527, 2.194, 21.611], [1.814, 2.153, 15.35], [5.282, 0.786, 22.097], [10.532, 8.698, 23.185], [1.78, 0.783, 22.084], [10.52, 2.198, 21.605], [7.023, 1.085, 17.965], [3.47, 1.205, 17.788], [10.632, 6.527, 17.881], [8.78, 2.156, 23.568], [5.282, 6.034, 22.095], [8.525, 3.69, 19.362], [3.533, 8.697, 23.189], [7.042, 7.45, 21.61], [3.535, 7.443, 21.606], [3.534, 10.168, 21.798], [5.276, 4.595, 23.627], [1.837, 6.349, 19.847], [5.423, 8.845, 19.715], [1.781, 7.401, 23.554], [5.212, 3.568, 19.583], [1.895, 5.342, 17.966], [10.465, 2.527, 16.036], [8.791, 7.406, 23.567], [7.031, 4.922, 21.813], [7.14, 8.948, 17.738], [8.78, 0.79, 22.09], [1.781, 6.029, 22.088], [5.213, 5.04, 18.212], [5.275, 2.152, 23.572], [8.801, 6.386, 19.88], [5.287, 7.402, 23.565], [8.781, 4.6, 23.624], [10.53, 4.916, 21.803], [5.215, 6.28, 20.002], [7.037, 8.699, 23.195], [10.527, 3.446, 23.194], [1.783, 9.843, 23.609], [6.614, 2.077, 15.936], [3.522, 9.938, 14.19], [3.243, 4.164, 12.764], [6.441, 9.628, 14.067], [10.706, 4.0, 17.332], [4.782, 2.316, 12.692], [1.402, 8.298, 14.166], [3.626, 4.251, 17.186], [2.917, 4.193, 15.004], [10.562, 2.706, 19.475], [8.765, 8.933, 19.644], [8.23, 9.212, 15.447], [8.692, 5.222, 17.826], [8.684, 1.052, 19.882], [3.541, 8.003, 16.042], [4.561, 2.414, 14.874], [10.568, 7.825, 15.897], [10.058, 3.879, 14.517]]}, "run_times": ["melt and quench of 2 cells with the learned potential PET-MAD, 64 runs (162 atoms): 2,284 to 5,014 s each on 4 vCPUs (AMD EPYC, Intel Xeon).", "r²SCAN relaxation, 128 runs (162 atoms): 101 to 951 s each on 16 vCPUs (AMD EPYC, Intel Xeon).", "HSE06 single point, 4 runs (162 atoms): 421 to 576 s each on 16 vCPUs (AMD EPYC)."]}